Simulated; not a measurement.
{"formula": "Gd4IrIn", "space_group": "F-43m", "property": "Mössbauer parameters", "of": {"nucleus": "155Gd"}, "method": {"name": "r²SCAN", "program": "dft", "known_error": "In our tests its isomer shifts missed 17 measured ones by 0.02 mm/s on average, of a range of 0.7."}, "notes": ["The parameters are for atoms at rest. Velocities are for the γ ray of 86.5 keV. The coupling is eQVzz, for the ground level's tabulated quadrupole moment Q of +1270 mb (Stone, IAEA, INDC(NDS)-0833, 2021). A site's number counts its element's sites in the structure's order.", "The isomer shift is against a source in SmPd₃, from the density at the nucleus by a straight line that is fitted to the measured shifts of 17 sites. Thirteen of those sites are in closely related silicides, and none is in an oxide. In our tests on three metals, Vzz was 0.4 to 1.6 times the measured one.", "Spin–orbit coupling is left out, which can move the gradients at and beside Gd, Ir and In. In our tests it moved some heavy elements' by next to nothing, and Bi's in Bi₂Se₃ by over half.", "The gradients are those of the magnetic state, whose order, uneven filling of the orbitals or slight distortion can give a site a gradient or an asymmetry that the structure's symmetry forbids.", "A range runs over a site's atoms, which the magnetic state makes differ.", "The remaining notes are on the crystal's structure and ground state.", "r²SCAN can choose the wrong magnetic order in a metal."], "caution": "The crystal's structure or ground state is in some doubt; see the notes after the results.", "structure": {"cell": {"a": 13.773}, "sites": [["Gd", "16e", 0.0984, 0.0984, 0.0984], ["Gd", "24f", 0.3099, 0, 0], ["Gd", "24g", 0.5581, 0.25, 0.25], ["Ir", "16e", 0.891, 0.891, 0.891], ["In", "16e", 0.332, 0.332, 0.332]], "relaxed_in": "r²SCAN", "starting_structure": "a calculated one from the Materials Project"}, "values": {"sites": {"Gd1": {"isomer_shift_mm_per_s": 0.08, "quadrupole_coupling_mm_per_s": {"from": -0.9, "to": -0.81}, "Vzz_1e21_V_per_m2": {"from": -2.04, "to": -1.85}, "asymmetry": {"from": 0.0, "to": 0.48}}, "Gd2": {"isomer_shift_mm_per_s": 0.19, "quadrupole_coupling_mm_per_s": {"from": -1.19, "to": 1.92}, "Vzz_1e21_V_per_m2": {"from": -2.71, "to": 4.35}, "asymmetry": {"from": 0.52, "to": 0.67}}, "Gd3": {"isomer_shift_mm_per_s": {"from": 0.12, "to": 0.14}, "quadrupole_coupling_mm_per_s": {"from": -5.52, "to": -4.8}, "Vzz_1e21_V_per_m2": {"from": -12.5, "to": -10.9}, "asymmetry": {"from": 0.04, "to": 0.26}, "Vzz_axis": "along ⟨110⟩"}}, "mean_isomer_shift_mm_per_s": 0.14}, "ground_state": {"method": "r²SCAN", "program": "dft", "energy_above_hull_meV_per_atom": 0, "magnetic_order": "ferrimagnetic", "kind_of_order_is_decided_in_this_method": false}, "notes_on_the_results": {"notes": ["No hyperfine field is given, since in our tests at Eu and Gd its contact part was 3 to 8 times the whole measured field.", "The remaining notes are on the crystal's structure and ground state.", "The magnetic order is undecided, since the lowest states are too close to rank with confidence.", "In its magnetic order, a distortion shifts atoms by up to 0.03 Å, which is averaged out in the structure that is given."]}, "run_times": {"this_property": ["r²SCAN single point with electric field gradients, 2 runs (24 atoms, spin-polarised): 3.2 min (5×5×5 k-mesh) and 9.1 min (7×7×7 k-mesh) on 16 vCPUs (AMD EPYC)."]}}